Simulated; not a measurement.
{"formula": "Sn3N4", "space_group": "Fd-3m", "property": "surface energy and band edges", "of": {"face": "(2 1 1)", "termination": "half a plane of Sn2N4, with N at 0.83 Å beneath it as cut"}, "method": {"name": "r²SCAN on a slab, with HSE06 for the band edges that are marked so", "program": "dft", "known_error": "In our tests on ten faces, ionisation energies were on average 0.4 eV off in HSE06 and 0.8 in r²SCAN, and up to 1.1 and 1.7 too low (MgO), and seven faces' affinities 0.3 and 0.4 eV off on average, and up to 0.9 and 1.2; the surface energy is untested."}, "notes": ["The band edges are the crystal's own, and leave out the face's states in the gap.", "The cut leaves half of one plane on each side, and a face that ends in a whole plane can have very different values.", "The cut breaks 20.0 Sn–N (2.10 to 2.18 Å) bonds per nm², for the two new faces together.", "The slab is bare and stoichiometric. A learned potential (PET-OMat) chose its cut and starting positions, from which r²SCAN relaxed it, with its middle held. A reconstruction may have been missed.", "The values leave out spin–orbit coupling."], "caution": "Some of these results are doubtful; see the notes after them.", "values": {"surface_energy_J_per_m2": 1.68, "ionisation_energy_eV": 6.28, "electron_affinity_eV": 5.36, "ionisation_energy_hse06_eV": 6.78, "electron_affinity_hse06_eV": 5.14, "filled_surface_states_above_valence_top_eV": 0.95, "tensile_surface_stress_averaged_over_directions_N_per_m": 0.4, "outer_atoms_move_out_from_slab_middle_A": {"Sn": 0.05, "N": {"least": 0.09, "greatest": 1.33}}}, "measured": ["Measured on Sn3N4 (Fd-3m): ionisation energy 5.9 eV (film)."], "structure": {"origin_choice": 2, "cell": {"a": 9.037}, "sites": [["Sn", "8a", 0.125, 0.125, 0.125], ["Sn", "16d", 0.5, 0.5, 0.5], ["N", "32e", 0.259, 0.259, 0.259]], "relaxed_in": "r²SCAN", "starting_structure": "a calculated one from the Materials Project", "slab": {"atoms": 126, "thickness_A": 16.6, "surface_cell": {"a": 6.39, "b": 15.65, "gamma": 90.0}}}, "ground_state": {"method": "r²SCAN", "program": "dft", "energy_above_hull_meV_per_atom": 89, "magnetic_order": "none"}, "notes_on_the_results": {"notes": ["Relaxing forms new N–N bonds of 1.09 Å.", "It moves N atoms by up to 4.4 Å, so the values are of a face that has rearranged, and may no longer end as it was cut.", "The surface stress isn't converged with thickness: a thinner slab gives 0.6 N/m.", "The remaining notes are on the crystal's structure and ground state.", "At its size, the gap in r²SCAN is typically 20 to 40% too narrow, by our tests, and can be under half the real one."]}, "run_times": {"this_property": ["The learned potential PET-OMat, first guess at the structure, which DFT may not use (14 atoms): 11 s on 4 vCPUs (AMD EPYC).", "The learned potential PET-OMat, screening and relaxations of candidate slabs, 3 runs (at most 128 atoms): from 2.3 min (1 face) to 9.5 min (8 faces) on 16 vCPUs (AMD EPYC), summing to 18 min.", "r²SCAN relaxation in a fixed cell, 3 runs (84 atoms, cell with vacuum): from 45 s (9 k-points, 7 steps) to 3.9 min (8 k-points, 16 steps) on 16 vCPUs, summing to 5.6 min.", "r²SCAN single point, 4 runs: from 15 s (14 atoms, 190 k-points) to 80 s (84 atoms, 10 k-points, cell with vacuum) on 16 vCPUs, summing to 3.4 min.", "r²SCAN relaxation in a fixed cell, 11 runs (cell with vacuum): from 16 s (28 atoms, 16 k-points, 5 steps) to 6.7 min (140 atoms, 18 k-points, 7 steps) on 16 vCPUs (AMD EPYC), summing to 23 min.", "r²SCAN single point, 21 runs: from 14 s (28 atoms, 120 k-points) to 7.2 min (140 atoms, 45 k-points, cell with vacuum) on 16 vCPUs (AMD EPYC), summing to 36 min.", "r²SCAN single point, 5 runs: from 13 s (14 atoms, 175 k-points) to 63 s (14 atoms, 1,215 k-points) on 4 vCPUs (AMD EPYC), summing to 2.6 min.", "r²SCAN single point with band energies (126 atoms, 10 k-points, bands at 14 k-points, cell with vacuum): 4.4 min on 16 vCPUs (AMD EPYC).", "r²SCAN single point with band energies (14 atoms, 5×5×5 k-mesh, bands at 1 k-point): 7 s on 4 vCPUs (AMD EPYC).", "HSE06 single point with band energies (14 atoms, 5×5×5 k-mesh, bands at 1 k-point): 16 s on 16 vCPUs (AMD EPYC).", "HSE06 single point, 5 runs (cell with vacuum): from 69 s (28 atoms, 16 k-points) to 8.4 min (84 atoms, 8 k-points) on 16 vCPUs (AMD EPYC), summing to 28 min.", "Together these used 32 vCPU-hours.", "These runs were for 6 cuts of its faces together."]}}